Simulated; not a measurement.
{"formula": "CaPdF6", "space_group": "R-3", "property": "electronic permittivity and Born charges", "method": {"name": "HSE06 perturbation theory, with the ions held, on the structure from r²SCAN", "program": "dft", "known_error": "In our tests of HSE06 on 19 crystals without moments, the electronic permittivity was typically 2% from the measured one, and at worst 35% too low."}, "notes": ["The indices and the reflectance, at normal incidence, hold well below the gap and above the vibrations, and the polarisability is by Clausius and Mossotti's relation. A single permittivity is a mean over directions, and the single index and the reflectance follow from the mean electronic permittivity. The principal indices are listed lowest first, and the birefringence is their spread.", "Tensors have x along a and y in the plane of a and b, and a Born tensor is that of the atom at its site's listed position, with a row for each direction of the field.", "The structure's stability wasn't tested in HSE06.", "The remaining notes are on the crystal's structure and ground state.", "In our tests on compounds of Rh, Ir, Pd, Pt or Au with oxygen or a halogen, the gap in r²SCAN was typically 30 to 50% narrower than HSE06's, which may itself be too wide."], "structure": {"cell": {"a": 5.184, "c": 14.659}, "sites": [["Ca", "3a", 0, 0, 0], ["Pd", "3b", 0, 0, 0.5], ["F", "18f", 0.0373, 0.3653, 0.2432]], "relaxed_in": "r²SCAN", "starting_structure": "a measured one from the Crystallography Open Database"}, "values": {"electronic_permittivity": 2.47, "refractive_index": 1.57, "principal_refractive_indices": [1.564, 1.564, 1.586], "birefringence": 0.022, "reflectance_below_the_gap": 0.049, "electronic_polarisability_Å3_per_formula_unit": 8.92, "electronic_permittivity_tensor": [[2.45, 0, 0], [0, 2.45, 0], [0, 0, 2.51]], "born_charges_e": [{"site": "Ca", "mean": 2.72, "tensor": [[2.58, -0.48, 0], [0.48, 2.58, 0], [0, 0, 3.0]]}, {"site": "Pd", "mean": 3.09, "tensor": [[3.08, 0.13, 0], [-0.13, 3.08, 0], [0, 0, 3.13]]}, {"site": "F", "mean": -0.97, "tensor": [[-0.93, -0.38, 0.52], [-0.49, -0.96, 0.59], [0.55, 0.48, -1.02]]}]}, "ground_state": {"method": "r²SCAN", "program": "dft", "energy_above_hull_meV_per_atom": 0, "magnetic_order": "none"}, "run_times": {"this_property": ["HSE06 single point (8 atoms, 50 k-points): 7 s on 16 vCPUs (AMD EPYC).", "HSE06 DFPT permittivity and Born charges with their ground state (8 atoms, 50 k-points, 72-point k-mesh for the field's response in a reduced basis, 3×3×3 k-mesh for the exact exchange in that response): 8.3 min on 32 vCPUs (AMD EPYC).", "Together these used 4.5 vCPU-hours."]}}